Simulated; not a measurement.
{"formula": "SrCaGe3", "space_group": "Cmcm", "property": "Bader charges", "method": {"name": "r²SCAN, with Bader's analysis of the density", "program": "our DFT code", "known_error": "In our tests on over 100 crystals, our DFT code's and VASP's mean charges of an element differed by 0.01 e in the median, and by about 0.3 e at most, in perchlorates, where our DFT code's match a calculation with all the electrons."}, "notes": ["Sites are numbered by element in the order of the structure's list, and are given only where an element's atoms differ by 0.05 e or more.", "A Bader charge is not an oxidation state: in a salt it's usually smaller, and in an alloy it also counts how the atoms share the space.", "Our own script averages the atoms' charges, and gives any maximum of the density on a bond between two like atoms of a non-metal or metalloid to those atoms.", "Electrons between the atoms, as in an electride, count as an atom's unless the density has a maximum there."], "values": {"mean_charges_e": {"Sr": 1.39, "Ca": 1.36, "Ge": -0.92}, "charges_of_unlike_sites_e": {"Ge1": -0.86, "Ge2": -0.67, "Ge3": -1.21}, "mean_basin_volumes_Å3": {"Sr": 20.3, "Ca": 15.1, "Ge": 30.7}}, "structure": {"cell": {"a": 4.564, "b": 27.65, "c": 4.047}, "sites": [["Sr", "4c", 0, 0.0767, 0.25], ["Ca", "4c", 0, 0.7959, 0.25], ["Ge", "4c", 0, 0.3724, 0.25], ["Ge", "4c", 0, 0.4736, 0.25], ["Ge", "4c", 0, 0.6842, 0.25]], "relaxed_in": "r²SCAN", "starting_structure": "a calculated one from the Alexandria database"}, "ground_state": {"method": "r²SCAN", "program": "our DFT code", "energy_above_hull_meV_per_atom": 46, "magnetic_order": "none"}, "run_times": {"this_property": ["Our DFT code, r²SCAN single point with Bader charges (10 atoms, 336 k-points): 44 s on 4 vCPUs (AMD EPYC)."]}}